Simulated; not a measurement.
{"formula": "Y7FeCl12", "space_group": "R-3", "property": "Bader charges", "method": {"name": "r²SCAN+rVV10, with Bader's analysis of the density", "program": "our DFT code", "known_error": "In our tests on over 100 crystals, our DFT code's and VASP's mean charges of an element differed by 0.01 e in the median, and by about 0.3 e at most, in perchlorates, where our DFT code's match a calculation with all the electrons."}, "notes": ["Sites are numbered by element in the order of the structure's list, and are given only where an element's atoms differ by 0.05 e or more.", "A range is over the atoms of one site, which the magnetic order or its distortion makes unlike.", "A Bader charge is not an oxidation state: in a salt it's usually smaller, and in an alloy it also counts how the atoms share the space.", "Our own script averages the atoms' charges, and gives any maximum of the density on a bond between two like atoms of a non-metal or metalloid to those atoms.", "The remaining notes are on the crystal's structure and ground state.", "Without a U, the gap in r²SCAN+rVV10 of a compound with moments on an open d shell can be several times too narrow.", "r²SCAN+rVV10 can choose the wrong magnetic order, or give one to a crystal that really has none.", "r²SCAN puts the magnetic metals Cr, Fe and Co too low in energy beside many of their compounds, so this crystal's energy above the hull may be too high."], "caution": "The crystal's structure or ground state is in some doubt; see the notes after the results.", "values": {"mean_charges_e": {"Y": 1.77, "Fe": -2.81, "Cl": -0.8}, "charges_of_unlike_sites_e": {"Y1": 2.11, "Y2": {"from": 1.68, "to": 1.74}}, "mean_basin_volumes_Å3": {"Y": 15.9, "Fe": 30.2, "Cl": 32.4}}, "structure": {"cell": {"a": 13.879, "c": 9.65}, "sites": [["Y", "3a", 0, 0, 0], ["Y", "18f", 0.0422, 0.1675, 0.3494], ["Fe", "3b", 0, 0, 0.5], ["Cl", "18f", 0.0204, 0.5844, 0.1597], ["Cl", "18f", 0.0464, 0.176, 0.8437]], "relaxed_in": "r²SCAN+rVV10", "starting_structure": "a guess, made by putting other elements into another crystal's structure, and relaxing or resizing it with learned potentials"}, "ground_state": {"method": "r²SCAN+rVV10", "program": "our DFT code", "energy_above_hull_meV_per_atom": 40, "magnetic_order": "antiferromagnetic"}, "notes_on_the_results": {"notes": ["The remaining notes are on the crystal's structure and ground state.", "In its magnetic order, a distortion strains the crystal by up to 0.8% and shifts atoms by up to 0.03 Å, which is averaged out in the structure that is given."]}, "run_times": {"this_property": ["Our DFT code, r²SCAN+rVV10 single point with Bader charges (40 atoms, 48 k-points, spin-polarised): 4.6 min on 16 vCPUs (AMD EPYC)."]}}